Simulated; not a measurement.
{"subject": "Segregation of Mo in place of Al to the Σ5 (310)[001] symmetric tilt boundary of RhAl (CsCl type)", "series": ["Guests in place of Al at the Σ5 (310)[001] symmetric tilt boundary of RhAl (CsCl type), in which the guest changes", "Mo in place of Al at the grain boundaries of RhAl (CsCl type), in which the boundary changes"], "method": "Plane-wave PAW r²SCAN, at a cutoff of 450 eV, with no spin–orbit coupling, zero-point energy or entropy. The periodic cell has 156 sites and one guest for every 0.84 nm² of the boundary, 8.9 Å from its images. Its size is fixed, and its second boundary, whose atoms are held, is 12.7 Å away. The learned potential PET-MAD proposed forms at the boundary from 33 starts. r²SCAN relaxed 4 of those forms, mostly the likeliest to be lowest. The perfect crystal, in a cell of 128 sites, was searched likewise. Throughout, the perfect crystal included, the guest replaces one Al atom. It may prefer another sort of site, which isn't compared here. A guest beside a vacancy wasn't tried, and a large one may lie lower there. Relaxations ran to 0.015 eV/Å, looser than the program's default, on 5 k-points with a Gaussian smearing of 0.25 eV. Each energy is a single point on 27 k-points, at a smearing of 0.15 eV, with a search for lower electronic states, extrapolated to no smearing. In those the program solves a few k-points and interpolates to the rest, which isn't its default, and the search's trials take a coarser mesh. The other cells' meshes are about as dense. The other methods are such single points on r²SCAN's lowest structures, scaled to their own volume of RhAl: PBEsol (360 eV, lengths × 0.9977) and RPBE (360 eV, lengths × 1.0142). Neighbours are an element's atoms up to 1.25 times as far as its nearest. A Bader charge is left out where the program warned that the basins are ill-defined. A segregation energy is a form's energy less that of the guest's lowest form in the perfect crystal, so a negative one means that the boundary binds it. Whether the guest would dissolve or precipitate isn't tested.", "known_errors": "In our tests on 6 cases in conducting compounds, twice the area moved the lowest segregation energy by 0.03 eV on average (3% of the mean size, and at most 0.05 eV), and the change in the work of separation by 0.02 eV on average (2% of the mean size, and at most 0.03 eV). Harder searches on other potentials found a form over 0.05 eV lower, in the bulk or at the boundary, in 1 of 20 random cases, and on the faces in 1 of 20. The wider cells were of NiAl, RuAl and TiN, the searches were in those, ZrN and TaN, and neither had a silicide or an antisite.", "lab_check": "Too few measurements could be compared to pass or fail our segregation energies in conducting compounds. Against the only one, a loosely measured free energy in NiAl, r²SCAN bound the guest too strongly, by 438% of the measured size.", "clean_boundary": {"method": "r²SCAN", "crystal": "CsCl type", "sigma": 5, "disorientation_deg": 36.87, "energy_J_m2": 1.503, "excess_volume_A": 0.47, "work_of_separation_J_m2": 3.5, "roomiest_hole_radius_A": 2.24, "roomiest_hole_radius_in_the_bulk_A": 1.67, "repeat_in_coincidence_cells": 1, "found_by": "A search of 1,000 trials on interatomic potentials, ranked by the learned PET-MAD, varied the grains' slide, the boundary's number of atoms and its repeat, at the crystal's composition. r²SCAN relaxed the lowest candidates, and this is the lowest of those that ended soundly, or the simplest that ties with it."}, "in_the_perfect_crystal": [{"form": "in place of Al", "r²SCAN": {"site_without_the_guest": {"neighbours": "8 Rh at a mean 2.58 Å and 6 Al at a mean 2.98 Å", "Voronoi_volume_A3": 13.2}, "guest_to_neighbours_A": {"Rh": [2.63, 2.63, 2.63, 2.63, 2.63, 2.63, 2.63, 2.63], "Al": [2.97, 2.97, 2.97, 2.97, 2.97, 2.97]}, "guest_Voronoi_volume_A3": 13.8, "largest_move_of_the_host_A": 0.05, "guest_Bader_charge_e": 0.71, "guest_Hirshfeld_moment_muB": 1.49}, "PBEsol": {"guest_Hirshfeld_moment_muB": 1.04}, "RPBE": {"guest_Hirshfeld_moment_muB": 1.27}}], "at_the_boundary": [{"form": "in place of Al, on the plane (the roomiest site)", "such_places_per_nm2": 3.56, "r²SCAN": {"site_without_the_guest": {"neighbours": "8 Rh at a mean 2.71 Å and 6 Al at a mean 3.10 Å", "Voronoi_volume_A3": 15.7}, "guest_to_neighbours_A": {"Rh": [2.69, 2.69, 2.69, 2.69, 2.85, 2.85, 2.85, 2.85], "Al": [2.81, 2.81, 2.97, 2.97, 3.32, 3.32]}, "guest_Voronoi_volume_A3": 15.8, "largest_move_of_the_host_A": 0.09, "guest_Hirshfeld_moment_muB": 0.0, "segregation_energy_eV": -1.3}, "PBEsol": {"guest_Hirshfeld_moment_muB": 0.0}, "RPBE": {"guest_Hirshfeld_moment_muB": 0.0}}, {"form": "in place of Al, 1.9 Å from the plane", "such_places_per_nm2": 7.13, "r²SCAN": {"site_without_the_guest": {"neighbours": "8 Rh at a mean 2.64 Å and 5 Al at a mean 3.01 Å", "Voronoi_volume_A3": 14.4}, "guest_to_neighbours_A": {"Rh": [2.45, 2.45, 2.72, 2.72, 2.72, 2.72, 2.73, 2.73], "Al": [2.95, 2.99, 2.99, 3.02, 3.24]}, "guest_Voronoi_volume_A3": 14.7, "largest_move_of_the_host_A": 0.09, "guest_Hirshfeld_moment_muB": 0.0, "segregation_energy_eV": -0.84}}, {"form": "in place of Al, 1.3 Å from the plane", "such_places_per_nm2": 7.13, "r²SCAN": {"site_without_the_guest": {"neighbours": "6 Rh at a mean 2.55 Å and 6 Al at a mean 2.90 Å", "Voronoi_volume_A3": 14.2}, "guest_to_neighbours_A": {"Al": [2.49, 2.97, 2.97, 2.99, 3.0, 3.03], "Rh": [2.55, 2.55, 2.65, 2.65, 2.68, 2.68]}, "guest_Voronoi_volume_A3": 14.9, "largest_move_of_the_host_A": 0.1, "guest_Bader_charge_e": 0.33, "guest_Hirshfeld_moment_muB": 0.52, "segregation_energy_eV": -0.6}}, {"form": "in place of Al, 3.1 Å from the plane (the tightest site)", "such_places_per_nm2": 7.13, "r²SCAN": {"site_without_the_guest": {"neighbours": "8 Rh at a mean 2.57 Å and 6 Al at a mean 3.02 Å", "Voronoi_volume_A3": 13.2}, "guest_to_neighbours_A": {"Rh": [2.44, 2.44, 2.61, 2.61, 2.63, 2.63, 2.69, 2.7], "Al": [2.98, 3.01, 3.01, 3.02, 3.09, 3.14]}, "guest_Voronoi_volume_A3": 13.6, "largest_move_of_the_host_A": 0.09, "guest_Bader_charge_e": 1.0, "guest_Hirshfeld_moment_muB": 0.0, "segregation_energy_eV": -0.55}}], "lowest_form": {"segregation_energy_eV": {"r²SCAN": -1.3, "PBEsol": -1.4, "RPBE": -1.19}, "agreement": "The methods agree on the sign. In r²SCAN, PBEsol and RPBE the boundary binds the guest. They span 0.21 eV, or 15% of the largest."}, "cohesion": {"method": "The cell is parted at a weak cut, though not the weakest, by 13 Å of vacuum, with a dipole correction, and relaxed. The change in the work of separation is the guest's energy on the faces less that in its lowest form at the boundary (Rice and Wang's measure), so a positive one strengthens it and a negative one embrittles it. This is ideal brittle parting, with no plasticity, and it matters only as far as the guest gathers there. r²SCAN relaxed 3 of the potential's forms on the faces.", "lab_check": "Too few measurements could be compared to pass or fail our changes to cohesion in conducting compounds. r²SCAN had the right sign for 0 of 2 guests that mechanical tests find to strengthen NiAl's boundaries, or for 2 of 2 with the guest left where the cut finds it. No other compound was checked.", "with_the_guest_in_its_lowest_form_on_or_just_under_either_face": {"form": "in place of Al, 2.5 Å beneath the outermost plane of a face that ends in Al", "r²SCAN": {"site_without_the_guest": {"neighbours": "8 Rh at a mean 2.56 Å and 6 Al at a mean 2.96 Å", "Voronoi_volume_A3": 12.9}, "guest_to_neighbours_A": {"Rh": [2.49, 2.49, 2.53, 2.53, 2.67, 2.67, 2.67, 2.67], "Al": [2.75, 3.0, 3.01, 3.01, 3.1, 3.12]}, "guest_Voronoi_volume_A3": 13.3, "largest_move_of_the_host_A": 0.16, "guest_Bader_charge_e": 1.04, "guest_Hirshfeld_moment_muB": 0.0, "change_in_work_function_eV": -0.08, "segregation_energy_eV": -0.87}, "PBEsol": {"guest_Hirshfeld_moment_muB": 0.0}, "RPBE": {"guest_Hirshfeld_moment_muB": 0.0}, "change_in_work_of_separation_eV_per_guest": {"r²SCAN": 0.42, "PBEsol": 0.35, "RPBE": 0.35}, "at_this_coverage": {"r²SCAN": {"J_m2": 0.08, "percent_of_the_clean_work": 2.3}}, "agreement": "The methods agree on the sign. In r²SCAN, PBEsol and RPBE it raises the work of this parting, which may not be the easiest. They span 0.07 eV, or 17% of the largest."}, "with_the_guest_left_where_that_cut_finds_it": {"form": "in place of Al, 1.4 Å beneath the outermost plane of a face that ends in Rh, though open to the vacuum", "r²SCAN": {"site_without_the_guest": {"neighbours": "6 Rh at a mean 2.54 Å and 5 Al at a mean 3.00 Å"}, "guest_to_neighbours_A": {"Rh": [2.44, 2.44, 2.69, 2.69, 2.74, 2.74], "Al": [2.97, 3.0, 3.0, 3.03, 3.21]}, "largest_move_of_the_host_A": 0.11, "guest_Bader_charge_e": 0.78, "guest_Hirshfeld_moment_muB": 1.22, "change_in_work_function_eV": 0.24, "segregation_energy_eV": -0.68}, "PBEsol": {"guest_Hirshfeld_moment_muB": 0.52}, "RPBE": {"guest_Hirshfeld_moment_muB": 1.03}, "change_in_work_of_separation_eV_per_guest": {"r²SCAN": 0.62, "PBEsol": 0.69, "RPBE": 0.6}, "at_this_coverage": {"r²SCAN": {"J_m2": 0.12, "percent_of_the_clean_work": 3.4}}, "agreement": "The methods agree on the sign. In r²SCAN, PBEsol and RPBE it raises the work of this parting, which isn't the easiest. They span 0.09 eV, or 13% of the largest."}}, "structure": {"about": "The lowest form at the boundary, relaxed in r²SCAN, in Å, from the guest outwards. The boundary is normal to z.", "cell": [[8.936, 0.0, 0.0], [0.0, 9.419, 0.0], [0.0, 0.0, 25.427]], "atoms": "Mo 0.00 0.00 0.00; Rh 1.50 0.66 -2.13; Rh -1.51 0.66 -2.13; Rh -1.50 0.65 2.14; Rh 1.51 0.65 2.14; Al 0.00 2.52 -1.25; Al 0.00 2.51 1.25; Rh 1.47 -2.06 -1.30; Rh -1.48 -2.06 -1.30; Rh -1.47 -2.06 1.30; Rh 1.48 -2.07 1.30; Al -2.95 -0.27 0.00; Al 2.95 -0.27 0.00; Al 0.00 -1.23 -3.08; Al 0.00 -1.23 3.09; Al 2.96 2.58 -1.30; Al -2.96 2.58 1.31; Al -2.97 2.58 -1.30; Al 2.96 2.58 1.31; Al 0.00 1.60 -3.98; Al 0.00 1.60 3.99; Al 0.00 -4.01 -1.92; Al 2.98 -1.23 -3.06; Al 0.00 -4.01 1.93; Al -2.99 -1.23 -3.06; Al -2.99 -1.23 3.07; Al 2.99 -1.23 3.07; Rh 1.50 4.34 0.00; Rh -1.51 4.34 0.00; Rh 1.47 3.54 -3.05; Rh -1.48 3.54 -3.05; Rh -1.47 3.54 3.05; Rh 1.48 3.53 3.05; Rh 4.47 0.70 -2.08; Rh -4.47 0.69 2.09; Rh 4.47 -2.09 -1.29; Rh -4.47 -2.09 1.29; Rh 1.49 -0.28 -4.96; Rh -1.50 -0.28 -4.96; Rh 1.50 -0.28 4.97; Rh -1.50 -0.28 4.97; Al 2.99 1.61 -3.99; Al -2.99 1.61 -3.99; Al -2.99 1.61 3.99; Al 2.99 1.61 3.99; Rh 1.49 -3.12 -4.02; Rh -1.49 -3.12 -4.02; Rh -1.49 -3.13 4.02; Rh 1.49 -3.13 4.02; Al 2.97 -4.01 -1.93; Al -2.98 -4.01 -1.93; Al -2.97 -4.01 1.93; Al 2.97 -4.01 1.93; Rh 4.47 4.27 0.01; Al 0.00 -2.18 -5.87; Al 0.00 -2.18 5.88; Rh 4.47 3.55 -3.05; Rh -4.47 3.55 3.05; Rh 1.49 2.54 -5.86; Rh -1.49 2.55 -5.86; Rh -1.49 2.54 5.87; Rh 1.49 2.54 5.87; Al 0.00 4.45 -4.95; Al 0.00 4.45 4.95; Rh 4.47 -0.28 -4.96; Rh -4.47 -0.28 4.96; Rh 4.47 -3.12 -4.02; Rh -4.47 -3.12 4.02; Al 0.00 0.65 -6.84; Al 0.00 0.65 6.84; Al 2.98 -2.19 -5.87; Al -2.98 -2.19 -5.87; Al -2.98 -2.19 5.88; Al 2.98 -2.19 5.88; Al 2.97 4.44 -4.94; Al -2.98 4.44 -4.94; Al -2.98 4.44 4.95; Al 2.98 4.44 4.95; Al 2.98 0.66 -6.84; Al -2.98 0.66 -6.84; Al 2.98 0.66 6.85; Al -2.98 0.66 6.85; Rh 4.47 2.55 -5.87; Rh -4.47 2.54 5.87; Rh 1.49 -1.24 -7.76; Rh -1.49 -1.24 -7.76; Rh 1.49 -1.25 7.76; Rh -1.49 -1.25 7.76; Rh 1.49 -4.07 -6.85; Rh -1.49 -4.07 -6.85; Rh 1.49 -4.07 6.86; Rh -1.49 -4.07 6.86; Al 0.00 3.45 -7.77; Al 0.00 3.44 7.77; Rh 1.49 1.59 -8.69; Rh -1.49 1.59 -8.69; Rh 1.49 1.59 8.70; Rh -1.49 1.59 8.70; Al 2.98 3.45 -7.77; Al -2.98 3.45 -7.77; Al 2.98 3.44 7.77; Al -2.98 3.44 7.77; Rh 4.47 -1.24 -7.76; Rh 4.47 -1.25 7.76; Rh 4.47 -4.07 -6.85; Rh 4.47 -4.07 6.86; Al 0.00 -3.12 -8.74; Al 0.00 -3.12 8.75; Al 0.00 -0.31 -9.66; Al 0.00 -0.31 9.66; Al 2.98 -3.12 -8.74; Al -2.98 -3.12 -8.74; Al 2.98 -3.12 8.75; Al -2.98 -3.12 8.75; Rh 4.47 1.59 -8.69; Rh 4.47 1.59 8.70; Al 2.98 -0.31 -9.66; Al -2.98 -0.31 -9.66; Al 2.98 -0.31 9.66; Al -2.98 -0.31 9.66; Rh 1.49 4.34 -9.66; Rh -1.49 4.34 -9.66; Rh 1.49 4.34 9.66; Rh -1.49 4.34 9.66; Rh 1.49 -2.22 -10.63; Rh -1.49 -2.22 -10.63; Rh 1.49 -2.22 10.64; Rh -1.49 -2.22 10.64; Al 0.00 2.48 -10.77; Al 0.00 2.48 10.78; Al 2.98 2.48 -10.77; Al -2.98 2.48 -10.77; Al 2.98 2.48 10.78; Al -2.98 2.48 10.78; Rh 4.47 4.35 -9.65; Rh 4.47 4.35 9.66; Rh 1.49 0.56 -11.42; Rh -1.49 0.56 -11.42; Rh 1.49 0.56 11.42; Rh -1.49 0.56 11.42; Rh 4.47 -2.22 -10.63; Rh 4.47 -2.22 10.64; Al 0.00 -4.11 -11.41; Al 0.00 -4.11 11.41; Rh 4.47 0.56 -11.42; Rh 4.47 0.56 11.42; Al 2.98 -4.11 -11.41; Al -2.98 -4.11 -11.41; Al 2.98 -4.11 11.41; Al -2.98 -4.11 11.41; Al 0.00 -1.26 -12.71; Al 2.98 -1.26 -12.71; Al -2.98 -1.26 -12.71; Rh 1.49 3.60 -12.71; Rh -1.49 3.60 -12.71; Rh 4.47 3.60 -12.71"}, "run_times": ["relaxations with the learned potential PET-MAD, which propose the guest's sites, 3 runs (128 to 156 atoms): 59 to 124 s each on 16 vCPUs (AMD EPYC).", "r²SCAN relaxation, 9 runs (128 to 156 atoms): 104 to 680 s each on 8 vCPUs (AMD EPYC, Intel Xeon).", "r²SCAN single point, with a search for lower electronic states, in the DFT code, 4 runs (128 to 156 atoms): 32 to 87 s each on one H100.", "r²SCAN single point, with a search for lower electronic states, in the DFT code, 7 runs (128 to 156 atoms): 397 to 4,126 s each on 16 vCPUs (AMD EPYC, Intel Xeon).", "PBEsol stresses of the perfect crystal, for its lattice, in the DFT code (2 atoms): 10 s on 16 vCPUs (AMD EPYC).", "PBEsol single point, with a search for lower electronic states, in the DFT code, 5 runs (128 to 156 atoms): 18 to 41 s each on one H100.", "RPBE stresses of the perfect crystal, for its lattice, in the DFT code (2 atoms): 8 s on 16 vCPUs (AMD EPYC).", "RPBE single point, with a search for lower electronic states, in the DFT code, 4 runs (128 to 156 atoms): 19 to 45 s each on one H100.", "RPBE single point, with a search for lower electronic states, in the DFT code, 3 runs (128 to 156 atoms): 17 to 36 s each on one H200.", "PBEsol single point, with a search for lower electronic states, in the DFT code, 2 runs (156 atoms): 23 to 37 s each on one H200.", "r²SCAN relaxation (156 atoms): 18 s on one H200.", "r²SCAN relaxation, 5 runs (156 atoms): 13 to 29 s each on one H100.", "r²SCAN single point, with a search for lower electronic states, in the DFT code (156 atoms): 58 s on one H200."]}